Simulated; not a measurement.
{"formula": "CsNdTe2", "space_group": "R-3m", "property": "surface energy and band edges", "of": {"face": "(0 0 0 1)", "termination": "half a plane of Cs, with Te at 2.69 Å beneath it as cut"}, "method": {"name": "r²SCAN+rVV10 on a slab, with HSE06 for the band edges that are marked so", "program": "our DFT code", "known_error": "In our tests on ten faces, ionisation energies were on average 0.4 eV off in HSE06 and 0.8 in r²SCAN, and up to 1.1 and 1.7 too low (MgO), and seven faces' affinities 0.3 and 0.4 eV off on average, and up to 0.9 and 1.2; the surface energy is untested."}, "notes": ["The cut leaves half of one plane on each side, and a face that ends in a whole plane can have very different values.", "The cut breaks 16.2 Cs–Te (3.79 Å) bonds per nm², for the two new faces together.", "The band edges leave out the 4f levels of Nd, which may really lie in the gap and set the ionisation energy or the affinity.", "The slab is bare and stoichiometric. A learned potential (PET-OMat) chose its cut and starting positions, from which r²SCAN+rVV10 relaxed it, with its middle held. A reconstruction may have been missed.", "The remaining notes are on the crystal's structure and ground state.", "Nd is calculated as trivalent, with its 4f electrons held in the core, so their moment and levels are left out. Its PAW file is pslibrary's, regenerated with an added f projector that was set by agreement with VASP.", "The gap in r²SCAN+rVV10 is typically 20 to 30% too narrow, by our tests.", "With spin–orbit coupling a gap in r²SCAN+rVV10 is usually too narrow, so it needn't be nearer the real one than the gap without.", "The ground state's values with spin–orbit coupling are our DFT code's without it, plus the changes that VASP finds in r²SCAN, since our DFT code can't add it with our PAW files that hold 4f electrons in the core."], "caution": "The crystal's structure or ground state is in some doubt; see the notes after the results.", "values": {"surface_energy_J_per_m2": 0.44, "ionisation_energy_eV": 1.86, "electron_affinity_eV": 0.36, "ionisation_energy_hse06_eV": 2.07, "electron_affinity_hse06_eV": 0.19, "tensile_surface_stress_averaged_over_directions_N_per_m": 0.0, "outer_atoms_move_out_from_slab_middle_A": {"Cs": -0.37}}, "structure": {"cell": {"a": 4.624, "c": 26.644}, "sites": [["Cs", "3a", 0, 0, 0], ["Nd", "3b", 0, 0, 0.5], ["Te", "6c", 0, 0, 0.2324]], "relaxed_in": "r²SCAN+rVV10", "starting_structure": "a measured one from the Crystallography Open Database", "slab": {"atoms": 24, "thickness_A": 26.6, "surface_cell": {"a": 4.62, "b": 8.01, "gamma": 90.0}}}, "ground_state": {"method": "r²SCAN+rVV10", "program": "our DFT code", "energy_above_hull_meV_per_atom": 0, "magnetic_order_without_4f_moments": "none"}, "notes_on_the_results": {"notes": ["The values leave out spin–orbit coupling, which takes the crystal's gap from 1.50 to 1.21 eV, and can move both band edges.", "The remaining notes are on the crystal's structure and ground state.", "The ground state's band edges weren't searched for again with spin–orbit coupling, so its gap with that may be too wide."]}, "run_times": {"this_property": ["The learned potential PET-OMat, first guess at the structure, which DFT may not use (4 atoms): 7 s on 4 vCPUs (Intel Xeon).", "The learned potential PET-OMat, screening and relaxations of candidate slabs, 3 runs (at most 128 atoms): from 26 s (1 face) to 2.1 min (13 faces) on 16 vCPUs, summing to 3.4 min.", "Our DFT code, r²SCAN+rVV10 relaxation in a fixed cell, 6 runs (cell with vacuum): from 13 s (16 atoms, 8 k-points, 5 steps) to 45 s (48 atoms, 4 k-points, 7 steps) on 16 vCPUs (AMD EPYC), summing to 2.4 min.", "Our DFT code, r²SCAN+rVV10 single point, 7 runs: from 8 s (4 atoms, 70 k-points) to 40 s (20 atoms, 10 k-points, cell with vacuum) on 4 vCPUs (AMD EPYC), summing to 2.3 min.", "Our DFT code, r²SCAN+rVV10 single point, 5 runs (cell with vacuum): from 10 s (28 atoms, 10 k-points) to 1.8 min (48 atoms, 9 k-points) on 16 vCPUs, summing to 2.9 min.", "Our DFT code, r²SCAN+rVV10 single point with band energies, 3 runs (cell with vacuum): from 28 s (28 atoms, 10 k-points, bands at 18 k-points) to 89 s (48 atoms, 9 k-points, bands at 14 k-points) on 16 vCPUs (AMD EPYC), summing to 2.5 min.", "Our DFT code, r²SCAN+rVV10 single point with band energies, 2 runs (4 atoms, bands at 1 k-point): 6 s (50 k-points) and 6 s (49 k-points) on 4 vCPUs (AMD EPYC).", "Our DFT code, HSE06 single point with band energies (4 atoms, 50 k-points, bands at 1 k-point): 21 s on 16 vCPUs (AMD EPYC).", "Our DFT code, HSE06 single point, 2 runs (6 k-points, cell with vacuum): 6.1 min (16 atoms) and 13 min (20 atoms) on 16 vCPUs (AMD EPYC).", "Our DFT code, HSE06 single point (32 atoms, 4 k-points, cell with vacuum): 20 min on 32 vCPUs (AMD EPYC).", "Together these used 19 vCPU-hours.", "These runs were for 3 cuts of its faces together."]}}